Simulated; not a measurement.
{"formula": "CsSeCN", "space_group": "Pnma", "property": "Bader charges", "method": {"name": "r²SCAN+rVV10, with Bader's analysis of the density", "program": "our DFT code", "known_error": "In our tests on over 100 crystals, our DFT code's and VASP's mean charges of an element differed by 0.01 e in the median, and by about 0.3 e at most, in perchlorates, where our DFT code's match a calculation with all the electrons."}, "notes": ["A Bader charge is not an oxidation state: in a salt it's usually smaller, and in an alloy it also counts how the atoms share the space.", "Our own script averages the atoms' charges, and gives any maximum of the density on a bond between two like atoms of a non-metal or metalloid to those atoms.", "The remaining notes are on the crystal's structure and ground state.", "The gap in r²SCAN+rVV10 is typically 20 to 30% too narrow, by our tests."], "values": {"mean_charges_e": {"Cs": 0.86, "C": 0.67, "N": -1.42, "Se": -0.1}, "mean_basin_volumes_Å3": {"Cs": 37.7, "C": 11.3, "N": 20.9, "Se": 38.1}}, "structure": {"cell": {"a": 8.086, "b": 6.3, "c": 8.483}, "sites": [["Cs", "4c", 0.1803, 0.25, 0.1147], ["C", "4c", 0.1828, 0.25, 0.5564], ["N", "4c", 0.2968, 0.25, 0.4703], ["Se", "4c", 0.0156, 0.25, 0.6939]], "relaxed_in": "r²SCAN+rVV10", "starting_structure": "a calculated one from the Open Quantum Materials Database"}, "ground_state": {"method": "r²SCAN+rVV10", "program": "our DFT code", "energy_above_hull_meV_per_atom": 125, "magnetic_order": "none"}, "run_times": {"this_property": ["Our DFT code, r²SCAN+rVV10 single point with Bader charges (16 atoms, 96 k-points): 18 s on 16 vCPUs (AMD EPYC)."]}}